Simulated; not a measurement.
{"step": "RuCp(CO)2* → RuCp(CO)* + CO*", "abbreviations": {"Cp": "cyclopentadienyl, C5H5"}, "face": "Ru(0001)", "about": "Part of a network of reactions for the thermal atomic layer deposition of Ru on itself. The slab was cut from the crystal at rev-vdW-DF2's lattice (a = 2.711, c = 4.276 Å), and is 6.4 Å thick, with its lowest 50% of atoms held. In rev-vdW-DF2's tests of this slab with Cl, CO and an adatom, a finer k-mesh than the energies' moved an energy of adsorption by up to 0.01 eV (0.5%), a wider cell (where the site was the same) by 0.01 eV (0.6%), and more held layers by 0.07 eV (3.3%), where the percentages are of those energies' mean size.", "method": "Plane-wave PAW DFT in our DFT code. rev-vdW-DF2 made the structures and vibrations, from starts that learned potentials proposed, and r²SCAN+rVV10, optB88-vdW and RPBE are single points on those structures. optB88-vdW is close kin to rev-vdW-DF2, so their agreement shows little, and RPBE has no dispersion, so it binds large fragments too weakly. A star marks what is adsorbed. Each fragment is alone in its cell on a clean face, where a film that grows is crowded and rough. Energies are electronic, with no zero-point energy unless they say so. The slab is Ru100, with its lowest 50 atoms held, in a cell of 1.59 nm² by 25 Å, with a dipole correction. Its k-mesh is 2×2 shifted for structures and 3×3 shifted for energies, which are extrapolated from a Gaussian smearing of 0.2 eV. Each energy had a search for lower electronic states. rev-vdW-DF2's also tested for a magnet, and the other methods have spin only where it found one. Wavenumbers are with the slab held still, so by the reduced mass the stretch of a bond to one of its atoms is too low, by up to about half where that atom is much the lighter. Reactants and products are each at their lowest found, and apart, from runs that aren't among those timed here. Atoms count as bonded within 1.22 times the sum of their covalent radii plus 0.1 Å, and hollows of different stacking aren't told apart.", "search": "The learned potential PET-MAD began 18 scans and 40 guesses with the bonds half made, and refined the lowest, which it also tried at 24 other places. Another learned potential climbed from 32 copies of the lowest tops. DFT tried 4 of the lowest paths, and a lower one may exist. Moves between sites and conformers are taken to be faster than the step. One calculator jumped between all these structures, which is the likely cause of any warning on its trajectory's energy.", "known_errors": ["Against 15 barriers of small molecules on Ru, Rh, Ir and NiAl, derived from measurements (three are those of functionals that match molecular beams, one of them RPBE), the mean absolute error was 0.41 eV (46% of the mean size) in rev-vdW-DF2, 0.50 (55%) in r²SCAN+rVV10, 0.35 (39%) in optB88-vdW and 0.16 (18%) in RPBE. On average rev-vdW-DF2 put the 7 from the gas 0.56 eV (77%) too low, the 5 splittings on the surface 0.29 eV (31%) too low and the 3 recombinations 0.28 eV (22%) too high. In rev-vdW-DF2, 29 differences between them of over 0.2 eV (0.87 on average) were 58% off, and 86% had the right sign. So rev-vdW-DF2 missed our pass mark (0.2 eV and 25%, with differences under 50% off and 85% right in sign). RPBE met it. Trends between faces are barely tested. No measured case had a halogen, a precursor or a large ligand, or was on Mo or a silicide.", "In all 26 whole reactions that were checked against tabulated enthalpies (of metal halides, carbonyls and RuO₄), all four methods put the way from the gaseous precursor to the film too far uphill, by a mean 1.6 to 1.9 eV a molecule (47% to 57% of the mean size). Their spread doesn't show this error, and how it's shared among the steps is unknown.", "A random 162 steps were searched again on PET-MAD alone, about three times as hard and from another seed. In rev-vdW-DF2 its top was over 0.1 eV lower (about 14% of a typical barrier) in 24, and that much higher in 11. Only 10 of the lower ones were converged saddles that lead to the products, and those were at most 0.5 eV lower.", "As a test of the program alone, VASP made r²SCAN+rVV10 single points on the same structures for 1099 steps of smaller fragments without spin. Its barriers differed from our DFT code's by a mean 0.004 eV (0.6% of their mean size), and by at most 0.03."], "outcome": "The top is a saddle that was converged on DFT's forces, with a negative curvature along its mode. DFT relaxations from its two sides gave the structures before and after it. Those could stop at 0.05 eV/Å, so either may be a shelf and no true minimum.", "top_above_the_reactants_eV": {"rev-vdW-DF2": 0.31, "r²SCAN+rVV10": 0.34, "optB88-vdW": 0.2, "RPBE": 0.16, "range": "0.18 eV, 71% of their mean size (0.14 eV without RPBE)"}, "reaction_energy_eV": {"rev-vdW-DF2": -0.06, "r²SCAN+rVV10": -0.04, "optB88-vdW": -0.17, "RPBE": -0.36, "range": "0.32 eV, 203% of their mean size (0.13 eV without RPBE)", "signs": "agree"}, "rates": {"about": "By transition-state theory, at kT/h over the highest in free energy of the top and the two sides, with no tunnelling, diffusion or count of equivalent paths. Where two fragments meet, a constant is per site, and is to be multiplied by both coverages. The adsorbate's atoms vibrate harmonically on a rigid slab, with imaginary modes and those under 50 cm⁻¹ raised to that, which understates the entropy of what is loosely bound.", "°C": [200, 300, 400], "forward": {"rev-vdW-DF2_zero_point_change_to_the_top_eV": 0.0, "rev-vdW-DF2_prefactor_over_the_top_at_300_°C_per_s": "1.3e+13", "log10_rate_constant_per_s": {"rev-vdW-DF2": [9.8, 10.4, 10.8], "r²SCAN+rVV10": [9.5, 10.1, 10.6], "optB88-vdW": [10.9, 11.3, 11.6], "RPBE": [11.4, 11.7, 11.9], "range": [1.9, 1.6, 1.3], "range_without_RPBE": [1.4, 1.2, 1.0]}}, "backward": {"rev-vdW-DF2_zero_point_change_to_the_top_eV": 0.0, "rev-vdW-DF2_prefactor_over_the_top_at_300_°C_per_s": "6.7e+11", "log10_rate_constant_per_s": {"rev-vdW-DF2": [7.9, 8.6, 9.1], "r²SCAN+rVV10": [7.9, 8.6, 9.0], "optB88-vdW": [7.9, 8.5, 9.0], "RPBE": [6.3, 7.2, 7.9], "range": [1.6, 1.4, 1.2], "range_without_RPBE": [0.0, 0.1, 0.1]}}}, "in_rev-vdW-DF2": {"apart": {"RuCp(CO)2*": "Ru to 3 Ru; C to 3 Ru (×2); O to 1 Ru (×2)", "RuCp(CO)*": "Ru to 3 Ru; C to 3 Ru; O to 1 Ru", "CO*": "C to 1 Ru"}, "along_the_path": {"before": {"eV_against_the_top_on_the_structures_mesh": -0.19, "parting_Ru1–C12_Å": 2.02, "bonded": "Ru to 3 Ru; C to 1 Ru; C to 2 Ru; O to 1 Ru"}, "top": {"eV_against_the_top_on_the_structures_mesh": 0.0, "parting_Ru1–C12_Å": 2.57, "bonded": "Ru to 3 Ru; C to 1 Ru; C to 2 Ru; O to 1 Ru"}, "after": {"eV_against_the_top_on_the_structures_mesh": -0.33, "parting_Ru1–C12_Å": 3.7, "bonded": "Ru to 4 Ru; C to 3 Ru (×2); O to 1 Ru"}}, "at_the_top": {"bonds_to_the_slab_Å": {"Ru1–Ru(s)": [2.56, 2.66, 2.8], "C12–Ru(s)": [1.9], "C14–Ru(s)": [2.05, 2.42], "O15–Ru(s)": [2.25]}, "own_bonds_Å": {"Ru1–C2": 2.25, "Ru1–C4": 2.23, "C2–C4": 1.44, "Ru1–C6": 2.21, "C4–C6": 1.43, "Ru1–C8": 2.23, "C6–C8": 1.44, "Ru1–C10": 2.28, "C2–C10": 1.43, "C8–C10": 1.43, "C12–O13": 1.17, "Ru1–C14": 1.97, "C14–O15": 1.23}, "bader_charge_e": -0.5, "bader_charges_e": {"Ru1": 0.49, "C2": -0.09, "C4": -0.09, "C6": -0.09, "C8": -0.1, "C10": -0.09, "C12": 0.78, "O13": -1.12, "C14": 0.51, "O15": -1.09}, "work_function_eV": {"clean": 5.29, "with_it": 4.76}, "d_band_centre_of_the_bonded_atoms_when_clean_eV": -1.46, "largest_move_of_a_slab_atom_Å": 0.2, "wavenumbers_cm-1": "140i 44 47 62 65 102 117 139 154 254 272 333 342 346 364 412 435 441 498 567 572 799 807 808 813 836 892 897 987 991 1040 1042 1100 1242 1334 1338 1399 1404 1491 1844 3128 3136 3144 3148 3159", "structure_Å": "Ru1 0.00 0.00 2.19; C2 -0.97 1.03 3.94; H3 -2.03 1.24 3.98; C4 -0.34 -0.18 4.38; H5 -0.84 -1.04 4.82; C6 1.06 -0.06 4.13; H7 1.82 -0.81 4.33; C8 1.30 1.23 3.53; H9 2.26 1.63 3.23; C10 0.04 1.90 3.44; H11 -0.12 2.90 3.03; C12 -2.35 -1.01 1.95; O13 -2.98 -1.13 2.93; C14 0.38 -1.88 1.76; O15 0.28 -3.03 2.20; Ru(s) -1.64 -1.06 0.19; Ru(s) -0.22 1.33 0.01; Ru(s) 1.17 -1.07 0.05; Ru(s) -0.20 -3.48 0.04"}}, "notes": ["Whatever has over nine atoms other than H is in a wider cell than the rest. Each energy is taken against its own cell's clean slab."], "run_times": ["a search for a fragment's poses with the learned potential PET-MAD (115 atoms): 305 s on 16 vCPUs (AMD EPYC).", "a search for a step's saddles with the learned potential PET-MAD, 2 runs (115 atoms): 1,042 to 1,714 s each on 16 vCPUs (AMD EPYC).", "rev-vdW-DF2 search for a saddle and its ends in our DFT code, with the learned potential PET-MAD choosing the steps, 2 runs (115 atoms): 766 to 2,761 s each on 16 vCPUs (AMD EPYC).", "rev-vdW-DF2 relaxation of a slab in our DFT code (100 atoms): 82 s on 16 vCPUs (AMD EPYC).", "rev-vdW-DF2 single point on a slab in our DFT code, with a search for lower electronic states, 3 runs (100 to 115 atoms): 47 to 791 s each on 16 vCPUs (AMD EPYC).", "r²SCAN+rVV10 single point on a slab in our DFT code, with a search for lower electronic states, 2 runs (100 to 115 atoms): 266 to 326 s each on 16 vCPUs (AMD EPYC).", "optB88-vdW single point on a slab in our DFT code, with a search for lower electronic states, 2 runs (100 to 115 atoms): 78 to 103 s each on 16 vCPUs (AMD EPYC).", "RPBE single point on a slab in our DFT code, with a search for lower electronic states, 2 runs (100 to 115 atoms): 54 to 115 s each on 16 vCPUs (AMD EPYC).", "searches for saddles and their ends with a learned potential, and not DFT (115 atoms): 20 s on one shared H100.", "rev-vdW-DF2 force constants of an adsorbate by finite differences in our DFT code, 3 runs (115 atoms): 878 to 992 s each on 16 vCPUs (AMD EPYC)."]}